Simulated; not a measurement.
{"formula": "MgAuZn", "space_group": "P-62m", "property": "optical response and colour of a metal", "method": {"name": "r²SCAN", "program": "dft", "known_error": "In our tests on 21 metals, its reflectance near 633 nm missed the measured one by 4 percentage points in the median, but by 19 to 28 in copper, TiN and AuAl₂, and in an earlier test by 38 in VN."}, "notes": ["The spectrum is that of independent particles, without local fields or spin–orbit coupling. The free electrons' damping isn't calculated, but taken as 0.1 eV. The transitions between bands are smeared by 0.1 eV, and their lifetimes, which would smooth peaks and dips, are left out.", "A reflectance is a flat surface's at normal incidence, and the colour is that of its mirror reflection in daylight. They and ε are means over polarisations. The film is free-standing and has that mean ε, and the sunlight is AM1.5G. The sphere is far smaller than the wavelength, and a value for a range is a mean over photon energy.", "r²SCAN puts the filled d bands of Au too high, so any transitions from them begin too low, in a true metal by some tenths of an eV.", "The lowest plasmon is taken as the first energy at which ε₁ rises through zero with an ε₂ under 2, or under 5 if that zero is sharp. The strongest peak of energy loss can lie far higher. Over 8 eV ε₁ often grazes zero, so the plasmon can be many eV wide, and another zero could have counted. Its energy hasn't been tested against measurement."], "caution": "The crystal's structure or ground state is in some doubt; see the notes after the results.", "structure": {"cell": {"a": 6.835, "c": 3.946}, "sites": [["Mg", "3f", 0.4155, 0, 0], ["Au", "1a", 0, 0, 0], ["Au", "2d", "1/3", "2/3", 0.5], ["Zn", "3g", 0.7497, 0, 0.5]], "relaxed_in": "r²SCAN", "starting_structure": "a calculated one from the Alexandria database"}, "values": {"unscreened_plasma_energy_of_free_electrons_eV": 6.12, "least_unscreened_plasma_energy_over_polarisations_eV": 5.99, "polarisation_of_plasmon_and_onset": "none, as they are those of the mean ε", "lowest_plasmon_eV": 9.35, "interband_onset_eV": null, "reflectance_percent": {"450 nm": 83, "550 nm": 83, "633 nm": 83, "650 nm": 83}, "permittivity_at_633_nm": {"ε1": -27, "ε2": 16}, "interband_ε2": {"0.5 eV": 206, "0.75 eV": 92, "1 eV": 69, "1.25 eV": 39, "1.5 eV": 24, "2 eV": 15, "3 eV": 4.1, "5 eV": 2.7}, "plasmonic_quality_−ε1/ε2_at_633_nm": 1.6, "colour_CIELAB": {"L*": 93, "a*": 0, "b*": 0, "C*": 0}, "sunlight_absorbed_by_an_opaque_piece_percent": 16, "daylight_through_a_10_nm_film_percent": 22, "width_of_hyperbolic_range_eV": 0.0, "absorption_of_a_small_sphere_in_water_um2_per_um3": {"400 to 700 nm": 9.0, "700 to 1350 nm": 1.7}, "mean_interband_ε2_from_800_to_2500_nm": 74}, "ground_state": {"method": "r²SCAN", "program": "dft", "energy_above_hull_meV_per_atom": 9, "magnetic_order": "none"}, "notes_on_the_results": {"notes": ["The free electrons' plasma energy is 6.12 eV (6.0 across c and 6.4 along c). With the transitions between bands, the lowest plasmon lies at 9.35 eV, where the mean ε₁ rises through zero and ε₂, with the free electrons' part, is 1.4.", "Up to 8 eV, the mean ε₂ of the transitions between bands has a local peak of 3.2 at 5.6 eV. It is already over 1 at 0.3 eV, the lowest energy that is looked at, so no onset is given. A clear window, in which it stays under 1 just above the plasmon, is looked for only where the plasmon lies under 5 eV.", "At 633 nm, depending on the polarisation, it reflects 82% across c and 84% along c, a contrast of 2 points.", "Between 0.5 and 5 eV, a small sphere of it in water absorbs with its most prominent peak at 4.44 eV, where its cross-section for each volume is 203 μm² per μm³ and ε is −3.5 + 2.1i for the polarisation that absorbs most. The sphere's plasmon needs ε₁ near −3.5 and a small ε₂.", "The remaining notes are on the crystal's structure and ground state.", "The crystal lies 9 meV per atom above another structure of this formula, one from Alexandria in space group Cmcm."]}, "run_times": {"this_property": ["r²SCAN single point with independent-particle optics (9 atoms, 539 k-points, 112 bands, k·p interpolation between the k-points): 85 s on 4 vCPUs (AMD EPYC)."]}}